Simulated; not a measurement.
{"formula": "Ni2AgZn3", "space_group": "P4/mmm", "property": "optical response and colour of a metal", "method": {"name": "r²SCAN", "program": "dft", "known_error": "In our tests on 21 metals, its reflectance near 633 nm missed the measured one by 4 percentage points in the median, but by 19 to 28 in copper, TiN and AuAl₂, and in an earlier test by 38 in VN."}, "notes": ["The spectrum is that of independent particles, without local fields or spin–orbit coupling. The free electrons' damping isn't calculated, but taken as 0.1 eV. The transitions between bands are smeared by 0.1 eV, and their lifetimes, which would smooth peaks and dips, are left out.", "A reflectance is a flat surface's at normal incidence, and the colour is that of its mirror reflection in daylight. They and ε are means over polarisations. The film is free-standing and has that mean ε, and the sunlight is AM1.5G. The sphere is far smaller than the wavelength, and a value for a range is a mean over photon energy. The dip is the lowest clear local minimum from 390 to 750 nm, and its place is only rough.", "The lowest plasmon is taken as the first energy at which ε₁ rises through zero with an ε₂ under 2, or under 5 if that zero is sharp. The strongest peak of energy loss can lie far higher. Over 8 eV ε₁ often grazes zero, so the plasmon can be many eV wide, and another zero could have counted. Its energy hasn't been tested against measurement."], "values": {"unscreened_plasma_energy_of_free_electrons_eV": 6.56, "least_unscreened_plasma_energy_over_polarisations_eV": 6.13, "polarisation_of_plasmon_and_onset": "along c", "lowest_plasmon_eV": 12.38, "interband_onset_eV": null, "reflectance_percent": {"450 nm": 39, "550 nm": 54, "633 nm": 66, "650 nm": 67}, "permittivity_at_633_nm": {"ε1": -9.2, "ε2": 11}, "dip_in_reflectance": {"wavelength_nm": 460, "reflectance_percent": 39}, "interband_ε2": {"0.5 eV": 61, "0.75 eV": 28, "1 eV": 20, "1.25 eV": 17, "1.5 eV": 16, "2 eV": 9.8, "3 eV": 12, "5 eV": 7.5}, "plasmonic_quality_−ε1/ε2_at_633_nm": 0.85, "colour_CIELAB": {"L*": 79, "a*": 6, "b*": 15, "C*": 16}, "sunlight_absorbed_by_an_opaque_piece_percent": 33, "daylight_through_a_10_nm_film_percent": 41, "width_of_hyperbolic_range_eV": 0.0, "absorption_of_a_small_sphere_in_water_um2_per_um3": {"400 to 700 nm": 23, "700 to 1350 nm": 4.6}, "mean_interband_ε2_from_800_to_2500_nm": 24}, "structure": {"cell": {"a": 2.736, "c": 10.342}, "sites": [["Ni", "2g", 0, 0, 0.3493], ["Ag", "1a", 0, 0, 0], ["Zn", "1d", 0.5, 0.5, 0.5], ["Zn", "2h", 0.5, 0.5, 0.1988]], "relaxed_in": "r²SCAN", "starting_structure": "a calculated one from the Alexandria database"}, "ground_state": {"method": "r²SCAN", "program": "dft", "energy_above_hull_meV_per_atom": 19, "magnetic_order": "none"}, "notes_on_the_results": {"notes": ["The free electrons' plasma energy is 6.56 eV (6.1 across c and 7.3 along c). The plasmon is given for light polarised along c, where the crystal conducts best. That polarisation's ε₁ first rises through zero at 2.66 eV, but with an ε₂ of 11 that is too damped to count as a plasmon. The lowest zero that is sharp, or has little loss, is the plasmon at 12.38 eV.", "Up to 8 eV, the mean ε₂ of the transitions between bands has a local peak of 14 at 3.7 eV. For light polarised along c, the ε₂ of the transitions between bands is already over 1 at 0.3 eV, the lowest energy that is looked at, so no onset is given. A clear window, in which it stays under 1 just above the plasmon, is looked for only where the plasmon lies under 5 eV.", "At 633 nm, depending on the polarisation, it reflects 65% across c and 67% along c, a contrast of 2 points.", "Between 0.5 and 5 eV, a small sphere of it in water absorbs with its most prominent peak at 2.39 eV, where its cross-section for each volume is 31 μm² per μm³ and ε is −2.4 + 7.6i for the polarisation that absorbs most. By 5 eV that cross-section has risen further, to 72. The sphere's plasmon needs ε₁ near −3.5 and a small ε₂.", "From 2.89 eV to 3.72 eV, ε₁ is negative for one polarisation and positive for another, and that is the widest of several such stretches. But to count as hyperbolic it has to be larger in size than ε₂ in both, and no such range is 0.05 eV wide. Within that stretch it comes nearest at 3.54 eV, where ε is 6.2 + 12i across c and −5.5 + 10i along c."]}, "run_times": {"this_property": ["r²SCAN single point with independent-particle optics (6 atoms, 726 k-points, 363-point k-mesh for the optics, 83 bands, k·p interpolation between the k-points): 53 s on 4 vCPUs (AMD EPYC)."]}}